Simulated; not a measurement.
{"formula": "Sc3Rh4Zn", "space_group": "R-3m", "property": "surface energy and work function", "of": {"face": "(0 0 0 1)", "termination": "half a plane of Zn, with Rh at 0.93 Å beneath it as cut"}, "method": {"name": "r²SCAN on a slab", "program": "dft", "known_error": "In our r²SCAN tests, work functions were 0.2 eV too low on average and up to 0.7 (37 faces of 16 crystals), and five elements' mean surface energies within 21% of measurement; compounds' are untested."}, "notes": ["The surface stress is rough: in our test on one face of a metal, it went from 0.8 to 1.9 N/m with the mesh and the thickness.", "The cut leaves half of one plane on each side, and a face that ends in a whole plane can have very different values.", "The cut breaks 23.2 Rh–Zn (2.71 to 2.74 Å), 17.4 Sc–Zn (3.08 Å) and 11.6 Sc–Rh (2.62 Å) bonds per nm², for the two new faces together.", "The slab is bare and stoichiometric. A learned potential (PET-OMat) chose its cut and starting positions, from which r²SCAN relaxed it. A reconstruction may have been missed, and no other thickness was tried."], "values": {"surface_energy_J_per_m2": 2.02, "work_function_eV": 4.23, "tensile_surface_stress_averaged_over_directions_N_per_m": 0.6, "outer_atoms_move_out_from_slab_middle_A": {"Zn": -0.2}}, "structure": {"cell": {"a": 4.459, "c": 21.781}, "sites": [["Sc", "3a", 0, 0, 0], ["Sc", "6c", 0, 0, 0.2443], ["Rh", "6c", 0, 0, 0.1241], ["Rh", "6c", 0, 0, 0.3758], ["Zn", "3b", 0, 0, 0.5]], "relaxed_in": "r²SCAN", "starting_structure": "a calculated one from the Alexandria database", "slab": {"atoms": 32, "thickness_A": 14.5, "surface_cell": {"a": 4.46, "b": 7.72, "gamma": 90.0}}}, "ground_state": {"method": "r²SCAN", "program": "dft", "energy_above_hull_meV_per_atom": 5, "magnetic_order": "none"}, "notes_on_the_results": {"notes": ["Another cut of this face gives 2.05 J/m², as the mean of its two sides."]}, "run_times": {"this_property": ["The learned potential PET-OMat, first guess at the structure, which DFT may not use (8 atoms): 7 s on 4 vCPUs (AMD EPYC).", "The learned potential PET-OMat, screening and relaxations of candidate slabs, 3 runs (at most 112 atoms): from 38 s (1 face) to 1.9 min (15 faces) on 16 vCPUs, summing to 3.3 min.", "r²SCAN relaxation in a fixed cell, 5 runs (cell with vacuum): from 15 s (16 atoms, 81 k-points, 5 steps) to 89 s (24 atoms, 45 k-points, 4 steps) on 16 vCPUs, summing to 3.8 min.", "r²SCAN single point, 9 runs: from 10 s (16 atoms, 169 k-points, cell with vacuum) to 2.4 min (24 atoms, 104 k-points, cell with vacuum) on 16 vCPUs, summing to 7.7 min.", "r²SCAN single point (8 atoms, 1,521 k-points): 1.8 min on 4 vCPUs (Intel Xeon).", "Together these used 4.1 vCPU-hours.", "These runs were for 5 cuts of its faces together."]}}